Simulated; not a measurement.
{"formula": "RbMgAcBr6", "space_group": "P-31c", "property": "electric field gradients and quadrupole couplings", "method": {"name": "r²SCAN+rVV10", "program": "dft", "known_error": "In our tests on 74 crystals, 83 quadrupole couplings of various elements lay typically 10% from the measured ones, and within 25% four times in five, though small ones can be far off."}, "notes": ["The gradients are for atoms at rest. Vzz is the tensor's principal value of largest size. A coupling is the size of eQVzz/h, for the isotope's tabulated quadrupole moment Q (Stone, IAEA, INDC(NDS)-0833, 2021).", "We haven't compared a gradient at Ac with measurement, so the known error doesn't cover it.", "The values leave out spin–orbit coupling.", "The remaining notes are on the crystal's structure and ground state.", "The gap of a halide in r²SCAN+rVV10 is typically 25 to 35% too narrow, by our tests.", "With spin–orbit coupling a gap in r²SCAN+rVV10 is usually too narrow, so it needn't be nearer the real one than the gap without."], "caution": "Some of these results are doubtful; see the notes after them.", "structure": {"cell": {"a": 7.487, "c": 13.981}, "sites": [["Rb", "2b", 0, 0, 0], ["Mg", "2c", "1/3", "2/3", 0.25], ["Ac", "2d", "2/3", "1/3", 0.25], ["Br", "12i", 0.0352, 0.3883, 0.1352]], "relaxed_in": "r²SCAN+rVV10", "starting_structure": "a calculated one from the Alexandria database"}, "values": {"sites": {"Rb": {"Vzz_1e21_V_per_m2": -0.076, "asymmetry": 0.0, "isotope": "87Rb", "quadrupole_coupling_size_MHz": 0.245, "highest_NQR_line_MHz": 0.123}, "Mg": {"Vzz_1e21_V_per_m2": -0.151, "asymmetry": 0.0, "isotope": "25Mg", "quadrupole_coupling_size_MHz": 0.726, "highest_NQR_line_MHz": 0.218}, "Ac": {"Vzz_1e21_V_per_m2": 11.2, "asymmetry": 0.0}, "Br": {"Vzz_1e21_V_per_m2": -8.5, "asymmetry": 0.86, "Vzz_axis": "at 89° to its shortest bond (to Mg)", "isotope": "79Br", "quadrupole_coupling_size_MHz": 63.4, "highest_NQR_line_MHz": 35.4}}}, "ground_state": {"method": "r²SCAN+rVV10", "program": "dft", "energy_above_hull_meV_per_atom": 93, "magnetic_order": "none"}, "notes_on_the_results": {"notes": ["By Löwdin's projections, Br's p orbital along the axis of Vzz holds 1.89 electrons, and the two across it 1.83 each on average. These counts move charge from anions to cations, so they compare only between sites with like neighbours, and to about 0.03 electron. In our tests an imbalance of under 0.2 electron followed the gradient poorly.", "Where the asymmetry is near 1, Vzz's sign and axis say little."]}, "run_times": {"this_property": ["r²SCAN+rVV10 single point with electric field gradients (18 atoms, 75 k-points): 20 s on 16 vCPUs (Intel Xeon).", "r²SCAN+rVV10 single point (18 atoms, 75 k-points): 40 s on 16 vCPUs (Intel Xeon).", "Together these used 16 vCPU-minutes."]}}